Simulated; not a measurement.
{"formula": "AgMnIrCl6", "space_group": "P-31c", "property": "Mössbauer parameters", "of": {"nucleus": "193Ir"}, "method": {"name": "r²SCAN", "program": "dft", "known_error": "These runs use the DFT code's usual PAW data, as the ground state did."}, "notes": ["The hyperfine field rests on the calculated magnetic order, leaves out its orbital and dipolar parts, which can be as large, and isn't given as a value. It has hardly been tested at this nucleus, and may be several times off.", "Spin–orbit coupling is left out, which can move the gradients at and beside Ir. In our tests it moved some heavy elements' by next to nothing, and Bi's in Bi₂Se₃ by over half.", "The gradients are those of the magnetic state, whose order, uneven filling of the orbitals or slight distortion can give a site a gradient or an asymmetry that the structure's symmetry forbids.", "The remaining notes are on the crystal's structure and ground state.", "In our tests on five chlorides and bromides, the gap in r²SCAN with a U was up to 1.5 eV too narrow.", "With spin–orbit coupling a gap in r²SCAN+U is usually too narrow, so it needn't be nearer the real one than the gap without.", "r²SCAN+U can choose the wrong magnetic order, or give one to a crystal that really has none."], "caution": "The crystal's structure or ground state is in some doubt; see the notes after the results.", "values": {"sites": {"Ir": {"isomer_shift_mm_per_s": -2.06, "quadrupole_splitting_mm_per_s": -0.05, "Vzz_1e21_V_per_m2": -0.34, "asymmetry": 0, "Vzz_axis": "along c", "contact_hyperfine_field_T": null}}}, "structure": {"cell": {"a": 6.306, "c": 11.825}, "sites": [["Ag", "2b", 0, 0, 0], ["Mn", "2c", "1/3", "2/3", 0.25], ["Ir", "2d", "2/3", "1/3", 0.25], ["Cl", "12i", 0.0217, 0.3675, 0.6346]], "relaxed_in": "r²SCAN+U (U = 1.7 eV on Mn)", "starting_structure": "a calculated one from the Alexandria database"}, "ground_state": {"method": "r²SCAN+U", "program": "dft", "energy_above_hull_meV_per_atom": 15, "magnetic_order": "antiferromagnetic", "kind_of_order_is_decided_in_this_method": false}, "notes_on_the_results": {"notes": ["The parameters are for atoms at rest. Velocities are for the γ ray of 73 keV. They are calculated without the U, on the structure and in the magnetic order that r²SCAN+U gave. The splitting has the sign of eQVzz, for the ground level's tabulated quadrupole moment Q of +751 mb (Stone, IAEA, INDC(NDS)-0833, 2021).", "At Ir the calculation gives a contact hyperfine field of size 6.8 T.", "By Löwdin's projections in the DFT code, Ir's d orbitals hold 7.66 electrons, and dxy + dx²−y² − (dxz + dyz)/2 − dz² is +0.01, with z along the axis of Vzz. These counts move charge from anions to cations, so they compare only between sites with like neighbours, and to about 0.03 electron. A positive imbalance makes Vzz more positive, but uneven p orbitals, which aren't counted, often outweigh it.", "The isomer shift is against Ir metal, from the density at the nucleus by a straight line that is fitted to the measured shifts of 7 sites. So few sites make the known error itself unsure, and five of them are complex ions, which we calculated in salts of our own choice.", "The remaining notes are on the crystal's structure and ground state.", "The magnetic order is undecided, since the lowest states are too close to rank with confidence.", "The gap depends on the order: in r²SCAN+U and on the same k-points, another state, with a net moment of 5.0 μB per formula unit, has a gap that is 0.11 eV narrower."]}, "run_times": {"this_property": ["r²SCAN single point with electric field gradients (18 atoms, 144 k-points, spin-polarised): 2.9 min on 4 vCPUs (Intel Xeon).", "r²SCAN single point (18 atoms, 32 k-points, spin-polarised): 39 s on 4 vCPUs (Intel Xeon).", "r²SCAN single point (18 atoms, 144 k-points, spin-polarised): 22 s on 16 vCPUs (Intel Xeon).", "r²SCAN single point (18 atoms, 144 k-points, spin-polarised): 56 s on 16 vCPUs (Intel Xeon).", "Together these used 35 vCPU-minutes."]}}